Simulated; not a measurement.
{"formula": "Zr3TiZn2", "space_group": "P4/mmm", "property": "relaxed structure and formation energy", "method": {"name": "r²SCAN", "program": "dft", "known_error": "On alloys and other crystals with few anions or none in our tests, it missed measured formation enthalpies by 0.05 eV per atom and volumes by 1.5% on average. Its competing phases and elements may have used any of our builds. Put on one zero, their energies agreed within 0.13 meV per atom in nine of ten, but about one magnetic run in fifty ended in another state."}, "notes": ["A learned potential took the relaxation's first steps, and DFT finished it. No distortion of lower symmetry was looked for, except any that an order of spins or orbitals brings, so the crystal may be unstable against one.", "The hull is built from a list of measured and predicted phases of these elements, in the same method. Most of those were relaxed by a learned potential and then loosely by DFT, which in a few left the potential's cell as it was.", "In our tests the cohesive energies of 22 transition metals missed by 0.4 eV per atom on average, and a compound carries its elements' errors in proportion.", "The states at the Fermi level are averaged over about 0.1 eV.", "A label such as Zr1 counts that element's sites, in the structure's order.", "The formation energy is relative to ω-Zr (lower in r²SCAN than its usual form), ω-Ti (lower in r²SCAN than its usual form) and hcp Zn.", "Our list of phases has no other structure of this formula, so none was compared.", "r²SCAN can give a metal moments that are too large, or that the real one lacks, and can choose the wrong order."], "structure": {"cell": {"a": 3.352, "c": 10.267}, "sites": [["Zr", "1a", 0, 0, 0], ["Zr", "2g", 0, 0, 0.3256], ["Ti", "1d", 0.5, 0.5, 0.5], ["Zn", "2h", 0.5, 0.5, 0.1639]], "relaxed_in": "r²SCAN", "before_relaxation": {"source": "a calculated one from the Alexandria database", "space_group": "P4/mmm", "cell": {"a": 3.269, "c": 10.843}, "sites": [["Zr", "1a", 0, 0, 0], ["Zr", "2g", 0, 0, 0.3268], ["Ti", "1d", 0.5, 0.5, 0.5], ["Zn", "2h", 0.5, 0.5, 0.1625]]}}, "values": {"formation_energy_eV_per_atom": -0.197, "energy_above_hull_meV_per_atom": 18, "cohesive_energy_eV_per_atom": 4.31, "band_gap_eV": 0.0, "states_at_fermi_level_per_eV_per_atom": 0.71, "unenhanced_sommerfeld_coefficient_mJ_per_K2_per_mol_of_atoms": 1.68, "density_g_per_cm3": 6.51, "volume_Å3_per_atom": 19.23, "magnetic_order": "antiferromagnetic", "kind_of_order_is_decided_in_this_method": true, "net_moment_μB_per_formula_unit": 0.0, "dimensions_of_bonding": 3, "is_polar": false, "nearest_neighbours_Å": {"Zr–Zn": 2.89, "Zr–Ti": 2.97}, "neighbours": {"Zr1": "8 Zn at 2.91 Å and 6 Zr (2 at 3.34 and 4 at 3.35 Å)", "Zr2": "4 Zn at 2.89 Å, 4 Ti at 2.97 Å and 6 Zr (1 at 3.34, 4 at 3.35 and 1 at 3.58 Å)", "Ti": "8 Zr at 2.97 Å, 4 Ti at 3.35 Å and 2 Zn at 3.45 Å", "Zn": "8 Zr (4 at 2.89 and 4 at 2.91 Å), 5 Zn (4 at 3.35 and 1 at 3.37 Å) and 1 Ti at 3.45 Å"}, "lowest_mixture_of_other_formulas": [{"formula": "ZrZn", "space_group": "Pm-3m", "share_of_atoms": 0.667, "formation_energy_eV_per_atom": -0.322, "structure_is_from": "the Materials Project"}, {"formula": "Ti", "share_of_atoms": 0.167}, {"formula": "Zr", "share_of_atoms": 0.167}], "energy_above_that_mixture_meV_per_atom": 18}, "run_times": {"relaxation_and_ground_state": ["The learned potential PET-MAD, first guess at the structure, which DFT may not use (6 atoms): 15 s on 4 vCPUs (Intel Xeon).", "r²SCAN single point, 24 runs: from 5 s (6 atoms, 256 k-points, light settings) to 20 s (12 atoms, 128 k-points, spin-polarised, light settings) on 4 vCPUs (AMD EPYC), summing to 5.0 min.", "r²SCAN single point (12 atoms, 384 k-points, spin-polarised): 15 s on 16 vCPUs (AMD EPYC).", "r²SCAN relaxation, 5 runs: from 8 s (6 atoms, 324 k-points, spin-polarised, 5 steps) to 26 s (12 atoms, 192 k-points, spin-polarised, 7 steps) on 16 vCPUs (AMD EPYC), summing to 72 s.", "r²SCAN relaxation, 2 runs (6 atoms, 324 k-points): 6 s (2 steps) and 17 s (9 steps) on 4 vCPUs (AMD EPYC).", "r²SCAN single point with band energies (12 atoms, 384 k-points, bands at 121 k-points, spin-polarised): 25 s on 16 vCPUs (AMD EPYC).", "Together these used 53 vCPU-minutes."]}}